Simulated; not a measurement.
{"formula": "Nd2(HPO3)3·H2O", "space_group": "P2_1/c", "property": "refractive index and optical absorption", "method": {"name": "r²SCAN by independent particles, moved to HSE06's gap, without excitons, local fields, phonons or spin–orbit coupling", "program": "our DFT code", "known_error": "We have no test with 4f electrons held in the core, and in our tests on 54 other crystals with direct gaps over 1.2 eV, it missed the refractive index measured below the gap by 3% on average."}, "notes": ["The 4f electrons of Nd are held in the core, so every transition from or to them is missing, and the real crystal can absorb light below these onsets.", "The onsets share the error of HSE06's gap. In our tests on 19 crystals other than halides to which it gave over 6 eV, HSE06 missed the measured gap, mostly an edge of absorption, by 0.65 eV on average, and was usually too narrow.", "Coordinates of k are in the reciprocal axes of the conventional cell.", "The remaining notes are on the crystal's structure and ground state.", "Nd is calculated as trivalent, with its 4f electrons held in the core, so their moment and levels are left out. Its PAW file is pslibrary's, regenerated with an added f projector that was set by agreement with VASP.", "The gap in r²SCAN is usually too narrow, but the 4f levels that are left out, above all Pr's and Tb's, can really lie inside a wide gap, and make the real one narrower still."], "values": {"refractive_index_at_long_wavelengths": 1.67, "electronic_permittivity": 2.79, "refractive_index_at_589_nm": 1.69, "refractive_index_at_589_nm_by_polarisation": {"along b": 1.67, "at 4° from c": 1.68, "nearly perpendicular to the bc plane": 1.71}, "birefringence_at_long_wavelengths": 0.04, "birefringence_at_589_nm": 0.042, "abbe_number": 64, "onset_of_direct_absorption_at_1_per_μm_eV": 7.53, "onset_above_band_gap_eV": 0.05, "onset_of_direct_absorption_at_10_per_μm_eV": 7.96, "direct_absorption_at_589_nm_per_μm": 0, "efficiency_of_an_ideal_solar_cell_0.5_μm_thick_by_direct_absorption_percent": 0.0}, "structure": {"cell": {"a": 9.568, "b": 8.003, "c": 13.513, "beta": 113.49}, "sites": [["Nd", "4e", 0.0906, 0.2119, 0.4622], ["Nd", "4e", 0.3162, 0.0799, 0.2675], ["H", "4e", 0.146, 0.7443, 0.3338], ["H", "4e", 0.2784, 0.0726, 0.8305], ["H", "4e", 0.3054, 0.729, 0.5207], ["H", "4e", 0.3613, 0.0319, 0.7517], ["H", "4e", 0.4983, 0.108, 0.0207], ["P", "4e", 0.045, 0.6156, 0.329], ["P", "4e", 0.268, 0.6957, 0.1003], ["P", "4e", 0.4449, 0.2502, 0.5547], ["O", "4e", 0.0574, 0.1702, 0.1141], ["O", "4e", 0.0614, 0.0878, 0.2902], ["O", "4e", 0.1395, 0.038, 0.8807], ["O", "4e", 0.1438, 0.5635, 0.045], ["O", "4e", 0.1918, 0.6707, 0.6437], ["O", "4e", 0.3352, 0.1896, 0.1057], ["O", "4e", 0.3453, 0.1181, 0.7978], ["O", "4e", 0.3424, 0.1543, 0.4528], ["O", "4e", 0.4129, 0.6185, 0.1815], ["O", "4e", 0.417, 0.6584, 0.8695]], "relaxed_in": "r²SCAN", "starting_structure": "a calculated one from the Materials Project"}, "ground_state": {"method": "r²SCAN", "program": "our DFT code", "energy_above_hull_meV_per_atom": 27, "magnetic_order_without_4f_moments": "none"}, "notes_on_the_results": {"notes": ["Every transition is moved up by 1.20 eV, which makes the least direct gap 7.50 eV, as in HSE06. That is also its band gap, to within 0.02 eV.", "The transition across r²SCAN's least direct gap, at the zone-boundary point k = (0.5, 0, 0), is forbidden or nearly so: its Kane energy 2|p|²/m is under 0.01 eV. The first transition at that point whose mean Kane energy is 1 eV or more lies 0.82 eV higher.", "Some polarisation reaches 1 per μm at 7.52 eV, and at 7.65 eV all of them do, a spread of 0.13 eV. The first polarisation lies along b and the last at 9° from c, 90° apart.", "Up to 15 eV, the mean ε₂, smoothed by 0.1 eV, has a peak of 4.1 at 10.1 eV."]}, "run_times": {"this_property": ["Our DFT code, HSE06 single point with band energies (80 atoms, 9 k-points, bands at 8 k-points): 18 min on 32 vCPUs (Intel Xeon).", "Our DFT code, r²SCAN single point with independent-particle optics (80 atoms, 18 k-points, 472 bands, k·p interpolation between the k-points): 79 s on 16 vCPUs (AMD EPYC).", "Our DFT code, r²SCAN single point with independent-particle optics (80 atoms, 18 k-points, 1 k-point for the optics, 190 empty bands): 55 s on 16 vCPUs (Intel Xeon).", "Together these used 10 vCPU-hours."]}}